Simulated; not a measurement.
{"formula": "Ni4Pt2Ga", "space_group": "P1", "property": "plasma frequency and Fermi velocity", "method": {"name": "r²SCAN", "program": "The DFT code and BoltzTraP2 26.3.1", "known_error": "In our tests on 28 metals, its plasma frequencies missed the measured ones by 13% in the median and were mostly too high, most of all in the magnets Fe and FeSn, at 1.7 and 2.6 times the measured."}, "notes": ["BoltzTraP2 interpolated the bands from 4694 irreducible k-points. The sums over the Fermi surface are at 300 K, without spin–orbit coupling. The plasma frequency is Drude's, unscreened. All electrons are taken to have one mean free path λ, which isn't calculated. Correlations that make electrons heavier are left out.", "These are the figures of the magnetic order that is given, and can change much with that order.", "The remaining notes are on the crystal's structure and ground state.", "r²SCAN can give a metal moments that are too large, or that the real one lacks, and can choose the wrong order."], "values": {"plasma_frequency_eV": 3.26, "rms_fermi_velocity_1e5_m_per_s": 2.7, "resistivity_times_mean_free_path_1e-16_ohm_m2": 17.2, "lowest_plasma_frequency_eV": 3.05, "highest_plasma_frequency_eV": 3.4, "resistivity_times_mean_free_path_along_best_axis_1e-16_ohm_m2": 15.9, "resistivity_times_mean_free_path_along_worst_axis_1e-16_ohm_m2": 19.3, "spin_polarisation_of_current_percent": 79}, "structure": {"cell": {"a": 5.074, "b": 6.121, "c": 6.766, "alpha": 64.11, "beta": 68.96, "gamma": 74.19}, "sites": [["Ni", "1a", 0, 0, 0], ["Ni", "1a", 0.0478, 0.1894, 0.2816], ["Ni", "1a", 0.1292, 0.5818, 0.2825], ["Ni", "1a", 0.1937, 0.7754, 0.5571], ["Ni", "1a", 0.2795, 0.1409, 0.5775], ["Ni", "1a", 0.4138, 0.7328, 0.8555], ["Ni", "1a", 0.6292, 0.4671, 0.418], ["Ni", "1a", 0.7661, 0.0461, 0.69], ["Pt", "1a", 0.3293, 0.3336, 0.837], ["Pt", "1a", 0.4766, 0.888, 0.1312], ["Pt", "1a", 0.5743, 0.2975, 0.1591], ["Pt", "1a", 0.8601, 0.4441, 0.7043], ["Ga", "1a", 0.7153, 0.8693, 0.434], ["Ga", "1a", 0.9145, 0.6257, 0.9818]], "relaxed_in": "r²SCAN", "starting_structure": "a calculated one from the Alexandria database"}, "ground_state": {"method": "r²SCAN", "program": "dft", "energy_above_hull_meV_per_atom": 85, "magnetic_order": "ferromagnetic"}, "notes_on_the_results": {"notes": ["The plasma frequency is 3.40 eV at 16° from the normal to the bc plane, 3.32 at 10° from the normal to the ab plane and 3.05 at 12° from b, with a root mean square of 3.26.", "The resistivity times λ is 15.9 × 10⁻¹⁶ Ω m² at 9° from the normal to the ab plane, 16.7 at 10° from a and 19.3 at 13° from b, with a harmonic mean of 17.2.", "The mean plasma frequency is 3.08 eV for the majority spin and 1.06 eV for the minority spin, which add in squares. In these sums the two spins have 0.21 and 0.48 states per eV and atom, with root-mean-square velocities of 4.63 and 1.05 × 10⁵ m/s. With one relaxation time, the current's spin polarisation is 79%, in favour of the majority spin."]}, "run_times": {"this_property": ["r²SCAN single point with band energies, 25 runs (14 atoms, 560 k-points, spin-polarised): from 1.9 min to 12 min (both of those: bands at 326 k-points) on 16 vCPUs, summing to 2.2 h.", "BoltzTraP2, band interpolation and Boltzmann transport, 3 runs (14 atoms): from 8 s (18 bands, 221 irreducible k-points) to 23 s (19 bands, 1,768 irreducible k-points) on 4 vCPUs (AMD EPYC), summing to 46 s.", "BoltzTraP2, band interpolation and Boltzmann transport (14 atoms, 19 bands, 4,694 irreducible k-points): 50 s on 32 vCPUs (AMD EPYC).", "Together these used 36 vCPU-hours."]}}